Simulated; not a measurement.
{"formula": "C", "crystal": "diamond", "space_group": "Fd-3m", "property": "how much a point defect lowers the lattice thermal conductivity", "of": {"defect": "Be on C's site", "site": "8a (0.125, 0.125, 0.125)", "charge": -1, "unpaired_electrons": 1, "masses_amu": {"Be": 9.0, "C": 12.0}, "1e20_per_cm3_as_percent_of_the_atoms": 0.056}, "method": {"programs": "VASP 6.6.1, with our own scripts for the relaxations and force constants", "steps": ["The defect's spin and starting structure were taken from a separate search of ours in VASP, among several structures. By that search's energies in r²SCAN, set against HSE06's band edges, this is its stable charge for Fermi levels from 1.2 to 2.38 eV above the valence-band top, in a gap of 5.3 eV.", "The aim was to relax it in r²SCAN in supercells of 64 and 216 sites, and in HSE06 and PBEsol in 64, in a uniform background charge, and to take its force constants from moving the nearby atoms by ±0.02 Å, for its scattering of phonons. The runs have a cutoff of 420 eV and one k-point, away from Γ, but for r²SCAN's relaxation in the small supercell, which has 4 symmetric ones."], "sites_in_the_supercells": {"small": 64, "large": 216}}, "no_result": "Its force constants in r²SCAN, in the small supercell, leave one distortion unstable, but relaxing along that gained under 1 meV. So either its well is too flat for these force constants to resolve, or the single k-point has softened it, and no harmonic scattering rates can be given.", "structure": {"host": {"cell_in_Å": {"r²SCAN": {"a": 3.561}, "HSE06": {"a": 3.543}, "PBEsol": {"a": 3.555}}, "sites_in_r²SCAN": [["C", "8a", 0.125, 0.125, 0.125]], "origin_choice": 2, "starting_structure": "a measured one from the Crystallography Open Database"}}, "notes": ["VASP prints its BRMIX warning once in a charged cell's first, rough run, since that starts from neutral atoms' density. That one is harmless."], "run_times": ["r²SCAN relaxation in VASP, 3 runs (64 atoms): 112 to 884 s each on 32 vCPUs (AMD EPYC, Intel Xeon).", "r²SCAN relaxation in VASP, 2 runs (64 atoms): 37 to 62 s each on 16 vCPUs (AMD EPYC, Intel Xeon).", "r²SCAN force constants in VASP (64 atoms): 2,481 s on 16 vCPUs (AMD EPYC).", "the change in the force constants, and the supercell's stability: 1 s on 4 vCPUs (Intel Xeon)."]}